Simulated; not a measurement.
{"formula": "RbBa2Bi3O9", "space_group": "P-3m1", "property": "lattice thermal conductivity", "of": {"temperature_K": 300}, "method": {"name": "harmonic phonons by finite displacements in r²SCAN", "program": "Our DFT code for the forces and phonopy 4.13 for the interpolation, with our own scripts for the force constants and sums", "known_error": "In our tests of r²SCAN, 11 of 136 crystals with a measured structure had an imaginary mode, and in 7 crystals whose lowest mode was at 20i to 73i cm⁻¹, VASP's lay within 9 cm⁻¹ of it."}, "notes": ["The electrons are smeared by 0.15 eV, which weakens any anomaly that comes from the Fermi surface.", "In a metal an imaginary mode can depend on the functional: in our test on a compound without moments, one of about 70i cm⁻¹ in r²SCAN was a real 75 in PBEsol.", "The k-points can move a metal's low modes far: in our tests a denser mesh raised one by half in one metal, and made a large imaginary one real in another.", "The vibrations are calculated without spin–orbit coupling, which can shift them with such heavy atoms."], "caution": "Some of these results are doubtful; see the notes after them.", "values": {"conductivity_W_per_m_K": null}, "structure": {"cell": {"a": 6.109, "c": 7.474}, "sites": [["Rb", "1a", 0, 0, 0], ["Ba", "2d", "1/3", "2/3", 0.3337], ["Bi", "1b", 0, 0, 0.5], ["Bi", "2d", "1/3", "2/3", 0.8361], ["O", "3e", 0.5, 0, 0], ["O", "6i", 0.1711, 0.8289, 0.6556]], "relaxed_in": "r²SCAN", "starting_structure": "a calculated one, made by putting other elements into a structure from the Materials Project or the Crystallography Open Database and relaxing it with the learned potential PET-OMat"}, "ground_state": {"method": "r²SCAN", "program": "our DFT code", "energy_above_hull_meV_per_atom": 0, "magnetic_order": "none"}, "notes_on_the_results": {"notes": ["No conductivity was calculated, since the Boltzmann equation needs every phonon to be real.", "There are imaginary modes at 1 of the 4 wavevectors that were calculated. The lowest calculated mode is 51i cm⁻¹ at A. It has 100% of its kinetic energy on O, and moves the atoms mostly perpendicular to c. O moves furthest. So the crystal, as calculated, would distort at 0 K, unless zero-point motion prevents it. Heat can make such a structure stable, which harmonic phonons can't show.", "The remaining notes are on the crystal's structure and ground state.", "By the formula's charges, its Bi has a partly filled s shell, so in the real crystal those ions may split into two valences and open a gap. In our tests BaBiO₃, SrBiO₃ and BiO₂ were metals with one Bi site, but had gaps in lower forms with two."]}, "run_times": {"this_property": ["Our DFT code, r²SCAN single point (15 atoms, 144 k-points): 36 s on 4 vCPUs (Intel Xeon).", "Our DFT code, r²SCAN single point, 60 runs: from 9 s (15 atoms, 144 k-points) to 2.2 min (30 atoms, 256 k-points) on 16 vCPUs, summing to 35 min.", "phonopy, phonon spectrum and thermal properties from given force constants (15 atoms): 3 s on 4 vCPUs (Intel Xeon).", "phonopy, phonon density of states from given force constants (15 atoms): 2 s on 4 vCPUs (Intel Xeon).", "Together these used 9.3 vCPU-hours."]}}